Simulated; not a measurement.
{"formula": "LaF3", "space_group": "P-3c1", "property": "infrared spectrum", "method": {"name": "r²SCAN, from the harmonic vibrations at Γ and the Born charges", "program": "dft", "known_error": "In our tests of r²SCAN on 200 measured infrared and Raman lines of 41 crystals, half of the frequencies were within 1.6% and nine in ten within 7%, soft ones worst, but no intensity was compared with a measurement."}, "notes": ["By symmetry, the optical modes are 5A1g + 12Eg, seen in Raman spectra alone; 6A2u + 11Eu, seen in infrared spectra alone; and 5A1u + 7A2g, seen in neither.", "The lines are at their harmonic, transverse frequencies. Stability away from Γ wasn't calculated. Intensities are areas, averaged over directions and for a mole of the formula as it's written. A relative one has the largest as 100, and is null where symmetry forbids the line. Brackets give the direction of the field that is absorbed. Only the main shares of the kinetic energy are given. A line with no motion named may still stretch bonds.", "The remaining notes are on the crystal's structure and ground state.", "The gap of a halide in r²SCAN is typically 25 to 35% too narrow, by our tests."], "caution": "Some of these results are doubtful; see the notes after them.", "values": {"infrared_active_lines": 17, "strongest_line_cm-1": 159, "its_intensity_km_per_mol": 271, "total_intensity_km_per_mol": 1316, "highest_polar_longitudinal_frequency_cm-1": 452, "lines": [{"frequency_cm-1": 20, "symmetry": "A2g", "relative_intensity": null, "raman_active": false, "kinetic_energy": "F 86%"}, {"frequency_cm-1": 24, "symmetry": "A2u (∥ c)", "relative_intensity": 0, "raman_active": false, "kinetic_energy": "F 89%"}, {"frequency_cm-1": 75, "symmetry": "Eg", "relative_intensity": null, "raman_active": true, "kinetic_energy": "La 91%"}, {"frequency_cm-1": 89, "symmetry": "A1u", "relative_intensity": null, "raman_active": false, "kinetic_energy": "F 80%, La 20%"}, {"frequency_cm-1": 97, "symmetry": "Eu (⊥ c)", "relative_intensity": 21, "raman_active": false, "kinetic_energy": "La 67%, F 33%"}, {"frequency_cm-1": 108, "symmetry": "Eg", "relative_intensity": null, "raman_active": true, "kinetic_energy": "La 77%, F 23%"}, {"frequency_cm-1": 117, "symmetry": "A1g", "relative_intensity": null, "raman_active": true, "kinetic_energy": "F 53%, La 47%"}, {"frequency_cm-1": 126, "symmetry": "Eu (⊥ c)", "relative_intensity": 5, "raman_active": false, "kinetic_energy": "La 56%, F 44%"}, {"frequency_cm-1": 133, "symmetry": "A2g", "relative_intensity": null, "raman_active": false, "kinetic_energy": "F 76%, La 24%"}, {"frequency_cm-1": 140, "symmetry": "Eg", "relative_intensity": null, "raman_active": true, "kinetic_energy": "La 61%, F 39%"}, {"frequency_cm-1": 158, "symmetry": "Eg", "relative_intensity": null, "raman_active": true, "kinetic_energy": "F 66%, La 34%"}, {"frequency_cm-1": 159, "symmetry": "Eu (⊥ c)", "relative_intensity": 100, "raman_active": false, "kinetic_energy": "F 52%, La 48%"}, {"frequency_cm-1": 160, "symmetry": "A2u (∥ c)", "relative_intensity": 45, "raman_active": false, "kinetic_energy": "F 58%, La 42%"}, {"frequency_cm-1": 167, "symmetry": "A1u", "relative_intensity": null, "raman_active": false, "kinetic_energy": "La 78%, F 22%"}, {"frequency_cm-1": 177, "symmetry": "A2g", "relative_intensity": null, "raman_active": false, "kinetic_energy": "La 79%, F 21%"}, {"frequency_cm-1": 187, "symmetry": "Eu (⊥ c)", "relative_intensity": 7, "raman_active": false, "kinetic_energy": "F 76%, La 24%"}, {"frequency_cm-1": 188, "symmetry": "A2u (∥ c)", "relative_intensity": 59, "raman_active": false, "kinetic_energy": "F 62%, La 38%"}, {"frequency_cm-1": 195, "symmetry": "Eg", "relative_intensity": null, "raman_active": true, "kinetic_energy": "F 83%, La 17%"}, {"frequency_cm-1": 197, "symmetry": "A2g", "relative_intensity": null, "raman_active": false, "kinetic_energy": "F 61%, La 39%"}, {"frequency_cm-1": 198, "symmetry": "Eu (⊥ c)", "relative_intensity": 68, "raman_active": false, "kinetic_energy": "F 93%", "motion": "stretches La–F"}, {"frequency_cm-1": 201, "symmetry": "A1g", "relative_intensity": null, "raman_active": true, "kinetic_energy": "F 52%, La 48%"}, {"frequency_cm-1": 215, "symmetry": "Eg", "relative_intensity": null, "raman_active": true, "kinetic_energy": "F 96%"}, {"frequency_cm-1": 216, "symmetry": "A1u", "relative_intensity": null, "raman_active": false, "kinetic_energy": "F 98%"}, {"frequency_cm-1": 219, "symmetry": "A2u (∥ c)", "relative_intensity": 0, "raman_active": false, "kinetic_energy": "F 83%, La 17%"}, {"frequency_cm-1": 224, "symmetry": "A1g", "relative_intensity": null, "raman_active": true, "kinetic_energy": "F 99%"}, {"frequency_cm-1": 234, "symmetry": "Eu (⊥ c)", "relative_intensity": 55, "raman_active": false, "kinetic_energy": "F 84%, La 16%", "motion": "stretches La–F"}, {"frequency_cm-1": 259, "symmetry": "Eu (⊥ c)", "relative_intensity": 8, "raman_active": false, "kinetic_energy": "F 95%", "motion": "stretches La–F"}, {"frequency_cm-1": 264, "symmetry": "A2u (∥ c)", "relative_intensity": 31, "raman_active": false, "kinetic_energy": "F 87%"}, {"frequency_cm-1": 266, "symmetry": "A2g", "relative_intensity": null, "raman_active": false, "kinetic_energy": "F 65%, La 35%"}, {"frequency_cm-1": 284, "symmetry": "Eg", "relative_intensity": null, "raman_active": true, "kinetic_energy": "F 90%", "motion": "stretches La–F"}, {"frequency_cm-1": 289, "symmetry": "Eg", "relative_intensity": null, "raman_active": true, "kinetic_energy": "F 98%", "motion": "stretches La–F"}, {"frequency_cm-1": 289, "symmetry": "A2g", "relative_intensity": null, "raman_active": false, "kinetic_energy": "F 95%", "motion": "stretches La–F"}, {"frequency_cm-1": 295, "symmetry": "A1g", "relative_intensity": null, "raman_active": true, "kinetic_energy": "F 96%"}, {"frequency_cm-1": 301, "symmetry": "Eg", "relative_intensity": null, "raman_active": true, "kinetic_energy": "F 98%", "motion": "stretches La–F"}, {"frequency_cm-1": 304, "symmetry": "Eu (⊥ c)", "relative_intensity": 0, "raman_active": false, "kinetic_energy": "F 98%", "motion": "stretches La–F"}, {"frequency_cm-1": 304, "symmetry": "A2u (∥ c)", "relative_intensity": 29, "raman_active": false, "kinetic_energy": "F 91%"}, {"frequency_cm-1": 321, "symmetry": "A2g", "relative_intensity": null, "raman_active": false, "kinetic_energy": "F 95%"}, {"frequency_cm-1": 322, "symmetry": "A1u", "relative_intensity": null, "raman_active": false, "kinetic_energy": "F 100%"}, {"frequency_cm-1": 338, "symmetry": "Eu (⊥ c)", "relative_intensity": 50, "raman_active": false, "kinetic_energy": "F 98%", "motion": "stretches La–F"}, {"frequency_cm-1": 352, "symmetry": "Eg", "relative_intensity": null, "raman_active": true, "kinetic_energy": "F 99%", "motion": "stretches La–F"}, {"frequency_cm-1": 353, "symmetry": "Eu (⊥ c)", "relative_intensity": 6, "raman_active": false, "kinetic_energy": "F 100%", "motion": "stretches La–F"}, {"frequency_cm-1": 355, "symmetry": "Eg", "relative_intensity": null, "raman_active": true, "kinetic_energy": "F 99%", "motion": "stretches La–F"}, {"frequency_cm-1": 376, "symmetry": "A1g", "relative_intensity": null, "raman_active": true, "kinetic_energy": "F 100%", "motion": "stretches La–F"}, {"frequency_cm-1": 422, "symmetry": "Eu (⊥ c)", "relative_intensity": 0, "raman_active": false, "kinetic_energy": "F 100%", "motion": "stretches La–F"}, {"frequency_cm-1": 432, "symmetry": "A1u", "relative_intensity": null, "raman_active": false, "kinetic_energy": "F 100%", "motion": "stretches La–F"}, {"frequency_cm-1": 435, "symmetry": "Eg", "relative_intensity": null, "raman_active": true, "kinetic_energy": "F 100%", "motion": "stretches La–F"}]}, "structure": {"cell": {"a": 7.184, "c": 7.35}, "sites": [["La", "6f", 0.3419, 0, 0.25], ["F", "2a", 0, 0, 0.25], ["F", "4d", "1/3", "2/3", 0.1828], ["F", "12g", 0.0562, 0.3678, 0.9187]], "relaxed_in": "r²SCAN", "starting_structure": "a measured one from the Crystallography Open Database"}, "ground_state": {"method": "r²SCAN", "program": "dft", "energy_above_hull_meV_per_atom": 0, "magnetic_order": "none"}, "notes_on_the_results": {"notes": ["The Born charges, as means over directions and each element's atoms, are 4.15 for La and −1.38 for F.", "The lowest vibration at Γ, at 20 cm⁻¹, is too near zero to tell whether the crystal would distort."]}, "run_times": {"this_property": ["r²SCAN DFPT Γ-point phonons, permittivity and Born charges with their ground state (24 atoms, 36 k-points, 36-point k-mesh for the density and further k-points of its own for the field's response): 50 s on 16 vCPUs (AMD EPYC)."]}}